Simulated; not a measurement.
{"formula": "IrTe3", "space_group": "P2_1/c", "property": "relaxed structure and formation energy", "method": {"name": "r²SCAN+rVV10", "program": "our DFT code", "known_error": "On layered crystals in our tests, it missed measured formation enthalpies by 0.08 eV per atom and volumes by 1.9% on average. Its competing phases and elements may have used any of our builds. Put on one zero, their energies agreed within 0.13 meV per atom in nine of ten, but about one magnetic run in fifty ended in another state."}, "notes": ["A learned potential took the relaxation's first steps, and DFT finished it. No distortion of lower symmetry was looked for, except any that an order of spins or orbitals brings, so the crystal may be unstable against one.", "The values with spin–orbit coupling rest on a further run, with no atom moved. All the others leave it out. In our tests on six compounds, our DFT code and VASP differed by 0.01 eV per atom on average in the coupling's effect on the formation energy.", "The hull is built from a list of measured and predicted phases of these elements, in the same method. Most of those were relaxed by a learned potential and then loosely by DFT, which in a few left the potential's cell as it was.", "In our tests the cohesive energies of 22 transition metals missed by 0.4 eV per atom on average, and a compound carries its elements' errors in proportion.", "A label such as Ir1 counts that element's sites, in the structure's order.", "The formation energy is relative to fcc Ir and trigonal Te.", "Our list of phases has no other structure of this formula, so none was compared."], "caution": "Some of these results are doubtful; see the notes after them.", "values": {"formation_energy_eV_per_atom": -0.284, "energy_above_hull_meV_per_atom": 0, "cohesive_energy_eV_per_atom": 4.06, "band_gap_eV": 0.39, "gap_is_direct": false, "least_direct_gap_eV": 0.5, "density_g_per_cm3": 8.54, "volume_Å3_per_atom": 27.95, "magnetic_order": "none", "formation_energy_with_spin_orbit_eV_per_atom": -0.269, "band_gap_with_spin_orbit_eV": 0.37, "least_direct_gap_with_spin_orbit_eV": 0.49, "dimensions_of_bonding": 2, "is_polar": false, "nearest_neighbours_Å": {"Ir–Te": 2.58}, "neighbours": {"Ir1 and Ir2": "6 Te at 2.58 to 2.72 Å [IrTe₆ octahedron, angles 80 to 99°]", "Te1": "3 Ir (1 at 2.69 and 2 at 2.72 Å)", "Te2, Te3, Te4 and Te5": "2 Ir at 2.62 to 2.68 Å and 1 Te at 2.86 to 2.87 Å", "Te6": "1 Ir at 2.58 Å and 2 Te at 2.86 and 2.87 Å"}, "shortest_distances_of_other_pairs_Å": {"Ir–Ir": 3.96}, "lowest_mixture_of_other_formulas": [{"formula": "Ir3Te8", "space_group": "R-3", "share_of_atoms": 0.917, "formation_energy_eV_per_atom": -0.298, "structure_is_from": "the Materials Project"}, {"formula": "Te", "share_of_atoms": 0.083}], "energy_above_that_mixture_meV_per_atom": -11}, "measured": ["Measured on IrTe3 (phase not stated): density 9.5 g/cm³ (298 K)."], "structure": {"cell": {"a": 7.709, "b": 11.578, "c": 11.471, "beta": 119.13}, "sites": [["Ir", "4e", -0.0012, 0.0003, 0.3181], ["Ir", "4e", 0.0519, 0.7105, 0.5169], ["Te", "4e", 0.1889, 0.1041, 0.5614], ["Te", "4e", 0.1925, 0.1188, 0.903], ["Te", "4e", 0.1916, 0.1188, 0.2233], ["Te", "4e", 0.2575, 0.6713, 0.2404], ["Te", "4e", 0.2587, 0.6681, 0.93], ["Te", "4e", 0.3248, 0.5546, 0.6065]], "relaxed_in": "r²SCAN+rVV10", "before_relaxation": {"source": "a guess, made by putting other elements into another crystal's structure, and relaxing or resizing it with learned potentials", "space_group": "P2_1/c", "cell": {"a": 7.812, "b": 11.698, "c": 11.589, "beta": 118.94}, "sites": [["Ir", "4e", 0.001, 0.0007, 0.3175], ["Ir", "4e", 0.049, 0.7097, 0.516], ["Te", "4e", 0.1824, 0.1033, 0.5601], ["Te", "4e", 0.1863, 0.1169, 0.9013], ["Te", "4e", 0.1886, 0.118, 0.2205], ["Te", "4e", 0.2493, 0.6721, 0.2377], ["Te", "4e", 0.2524, 0.6696, 0.9279], ["Te", "4e", 0.3207, 0.5546, 0.6046]]}}, "notes_on_the_results": {"notes": ["With a gap as narrow as this crystal's, r²SCAN+rVV10 can put the wrong valley lowest, as it does in Ge.", "Through its 6 Te, Ir1 shares edges with 3 Ir, and corners with 2 Ir (Ir–Te–Ir 112°). Through its 6 Te, Ir2 shares edges with 2 Ir, and corners with 2 Ir (Ir–Te–Ir 112°).", "The strongest bonds, judged by their lengths, form layers, and the shortest contact between those is Te–Te at 3.85 Å.", "The relaxed crystal is itself among the listed phases, one built by analogy with a form of CrTe₃.", "No moments survive from a start with parallel spins.", "The band gap is indirect, from a point near k = (0, 0.28, 0) to a point near k = (0.49, 0.4, −0.12). The least direct gap lies at a point near k = (0, 0.17, 0). Here k is in the reciprocal axes of the conventional cell.", "Spin–orbit coupling changes the gap by at most a third, and on average narrows the direct gaps by under a third of the least one, so the bands are taken not to be inverted by it. Its band edges weren't searched for again with spin–orbit coupling, so its gap with that may be too wide.", "In r²SCAN+rVV10, a gap as narrow as this crystal's is often half the real one, or less."]}, "run_times": {"relaxation_and_ground_state": ["The learned potential PET-MAD, first guess at the structure, which DFT may not use (32 atoms): 14 s on 4 vCPUs (AMD EPYC).", "Our DFT code, r²SCAN+rVV10 single point, 3 runs (32 atoms): from 8 s (20 k-points) to 20 s (48 k-points) on 16 vCPUs, summing to 46 s.", "Our DFT code, r²SCAN+rVV10 relaxation, 2 runs (32 atoms): 20 s (48 k-points, 2 steps) and 58 s (24 k-points, 7 steps) on 16 vCPUs.", "Our DFT code, r²SCAN+rVV10 single point with band energies, 4 runs (32 atoms, 24 k-points): from 13 s (bands at 15 k-points) to 37 s (bands at 81 k-points) on 16 vCPUs (AMD EPYC), summing to 88 s.", "Our DFT code, r²SCAN+rVV10+SOC single point with band energies (32 atoms, 20 k-points, bands at 15 k-points): 45 s on 16 vCPUs (AMD EPYC).", "Together these used 69 vCPU-minutes."]}}